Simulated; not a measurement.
{"formula": "MgZr2Al", "space_group": "P4/mmm", "property": "orbital make-up of the electronic states", "method": {"name": "r²SCAN, with Löwdin's projections of the states", "program": "our DFT code", "known_error": "In our tests on 61 crystals, our DFT code and VASP agreed within 0.05 eV on a centre and 1 point on a share nine times in ten, but another choice of orbitals often changes a share by 10 to 60% of itself, and typically moves a centre by 0.1 eV, or by 0.3 for an early metal's d and 0.7 for a metal's p."}, "notes": ["Our DFT code projects the states on free atoms' orbitals, made orthogonal by Löwdin's method, and our own script averages over energy, so counts and shares are approximate.", "A shell's centre is the mean energy of the middle 80% of its filled states, over all its element's atoms, and its marks are the means around their 10% and 90% points. Its count includes its share of the bonds, so a formally empty shell has one too.", "Energies are from the Fermi level, and states are counted down to −17 eV. A shell may have gaps between its marks, so its centre is a mean and needn't be a level. Weight in a distant band can pull a mark far out, and the centre too.", "Densities of states are of both spins, and are converged to about 5%, except beside narrow peaks and in dips. Those at the Fermi level are averaged over about 0.1 eV, so beside a steep edge they take in its tail.", "The rest of the states lies in shells that aren't named, such as most elements' outer s, or in no orbital, as between the atoms. Most metals' empty p shells aren't projected on, so their neighbours' counts and shares take in part of that weight."], "values": {"filled_shells": {"Zr 4d": {"electrons_per_atom": 3.3, "centre_eV": -1.48, "lower_mark_eV": -3.7, "upper_mark_eV": -0.3}, "Al 3p": {"electrons_per_atom": 2.7, "centre_eV": -2.25, "lower_mark_eV": -4.3, "upper_mark_eV": -0.8}}, "states_at_the_fermi_level_per_eV_per_atom": 0.89, "mean_states_per_eV_per_atom_in_ranges_from_the_fermi_level": {"−1.5 to 0 eV": 0.84, "−0.3 to 0 eV": 0.73, "0 to 0.3 eV": 0.87, "0 to 1.5 eV": 0.64}, "shares_at_the_fermi_level_percent": {"Zr 4d": 80, "Al 3p": 7, "the rest": 13}, "states_at_the_fermi_level_per_eV_per_atom_of_its_element": {"Zr 4d": 1.43, "Al 3p": 0.26}}, "structure": {"cell": {"a": 4.4, "c": 4.226}, "sites": [["Mg", "1a", 0, 0, 0], ["Zr", "2e", 0, 0.5, 0.5], ["Al", "1c", 0.5, 0.5, 0]], "relaxed_in": "r²SCAN", "starting_structure": "a calculated one from the Alexandria database"}, "ground_state": {"method": "r²SCAN", "program": "our DFT code", "energy_above_hull_meV_per_atom": 95, "magnetic_order": "none"}, "notes_on_the_results": {"notes": ["Within 1.5 eV of the Fermi level the density of states, per eV and atom and averaged over about 0.1 eV, is highest (1.10) at −0.85 eV. It stays above half of that from −2.23 to +0.72 eV, which reaches beyond those 1.5 eV. Within 1.5 eV of the Fermi level it is lowest (0.47) at +0.90 eV."]}, "run_times": {"this_property": ["Our DFT code, r²SCAN single point with density of states (4 atoms, 576 k-points, 3,600-point k-mesh for the density of states): 29 s on 4 vCPUs (Intel Xeon)."]}}